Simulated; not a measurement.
{"formula": "YPdCu2Ga4", "space_group": "R-3m", "property": "Bader charges", "method": {"name": "r²SCAN, with Bader's analysis of the density", "program": "our DFT code", "known_error": "In our tests on over 100 crystals, our DFT code's and VASP's mean charges of an element differed by 0.01 e in the median, and by about 0.3 e at most, in perchlorates, where our DFT code's match a calculation with all the electrons."}, "notes": ["Sites are numbered by element in the order of the structure's list, and are given only where an element's atoms differ by 0.05 e or more.", "A Bader charge is not an oxidation state: in a salt it's usually smaller, and in an alloy it also counts how the atoms share the space.", "Our own script averages the atoms' charges, and gives any maximum of the density on a bond between two like atoms of a non-metal or metalloid to those atoms.", "Electrons between the atoms, as in an electride, count as an atom's unless the density has a maximum there."], "values": {"mean_charges_e": {"Y": 1.67, "Pd": -0.68, "Cu": -0.29, "Ga": -0.1}, "charges_of_unlike_sites_e": {"Ga1": 0.26, "Ga2": -0.46}, "mean_basin_volumes_Å3": {"Y": 16.5, "Pd": 17.6, "Cu": 14.7, "Ga": 16.8}}, "structure": {"cell": {"a": 4.136, "c": 26.535}, "sites": [["Y", "3a", 0, 0, 0], ["Pd", "3b", 0, 0, 0.5], ["Cu", "6c", 0, 0, 0.2395], ["Ga", "6c", 0, 0, 0.1247], ["Ga", "6c", 0, 0, 0.4005]], "relaxed_in": "r²SCAN", "starting_structure": "a calculated one from the Alexandria database"}, "ground_state": {"method": "r²SCAN", "program": "our DFT code", "energy_above_hull_meV_per_atom": 103, "magnetic_order": "none"}, "run_times": {"this_property": ["Our DFT code, r²SCAN single point with Bader charges (8 atoms, 722 k-points): 38 s on 4 vCPUs (Intel Xeon)."]}}